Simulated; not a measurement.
{"formula": "As", "space_group": "R-3m", "property": "the elastic constants, and the bulk, shear and Young's moduli, in a hybrid", "method": {"name": "small strains in a hybrid, starting from the crystal as relaxed in PBE0", "program": "dft", "run_in": "PBE0", "as_run": ["The DFT code strained the relaxed crystal in PBE0. Its stresses are corrected for a coarse k-mesh by runs of r²SCAN."], "by_quantity": ["elastic constant C₁₁, elastic constant C₁₂, elastic constant C₁₃, elastic constant C₃₃, elastic constant C₄₄, elastic constant C₆₆: PBE0; from a calculation that gave no moduli"], "in_general": "The crystal is strained slightly along each independent direction, in the hybrid that relaxed it and its own magnetic order. Each cell's atoms are relaxed on a coarse k-mesh, and r²SCAN's change of stress on a fine one corrects for that, except in a magnetic or correlated insulator, or where a strain nearly closes r²SCAN's gap. The moduli are Hill's means at 0 K. The DFT code relaxes the crystal and each strained cell's atoms, and gives the stresses. Our own scripts combine them and fit the constants."}, "notes": ["The DFT code strained the relaxed crystal in PBE0. Its stresses are corrected for a coarse k-mesh by runs of r²SCAN."], "caution": "Some of these results are doubtful; see the notes after them.", "structure": {"cell": {"a": 3.574, "c": 16.694}, "sites": [["As", "6c", 0, 0, 0.2074]], "relaxed_in": "PBE0", "starting_structure": "a measured one from the Crystallography Open Database"}, "values": {"bulk_modulus_in_GPa": null, "shear_modulus_in_GPa": null, "Young's_modulus_in_GPa": null}, "notes_on_the_results": {"notes": ["Elastic constants in GPa (atoms relaxed under strains of about 1%, x along a and y in the plane of a and b): C₁₁ = 108, C₁₂ = 18.0, C₁₃ = 1.8, C₃₃ = 1.9, C₄₄ = 0.3, C₁₄ = −0.4.", "Hill's mean would give a bulk modulus of 15.5 GPa and a shear modulus of 11.5 GPa. Those may be far off, and don't count as results, since the strain ε₄ costs too little to tell whether the crystal is mechanically stable."], "on_the_method": {"caveats": ["Its layers, chains or molecules are all but unbound in this functional, so its volume probably depends on where the relaxation stopped."]}}, "run_times": {"this_calculation": ["r²SCAN relaxation in a fixed cell for the elastic constants, 5 runs (2 atoms, 320 k-points): from 6 s (3 steps) to 14 s (4 steps) on 4 vCPUs (Intel Xeon), summing to 62 s.", "PBE0 relaxation in a fixed cell for the elastic constants, 4 runs (2 atoms, 108 k-points): from 9 s (1 step) to 23 s (3 steps) on 16 vCPUs, summing to 64 s.", "r²SCAN single point for the elastic constants, 8 runs (2 atoms): from 1 s (108 k-points) to 3 s (320 k-points) on 4 vCPUs, summing to 19 s.", "Together these used 22 vCPU-minutes."]}}